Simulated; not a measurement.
{"material": "amorphous Ta₀.₈Hf₀.₂O₂.₀₆N₀.₂₃ on GaN", "family": "amorphous insulators on GaN and silicon carbide", "design": {"channel": "GaN", "host": "Ta", "guest": "Hf", "share": 0.2, "nitrogen": 0.1}, "what": "one cell of amorphous Ta₀.₈Hf₀.₂O₂.₀₆N₀.₂₃", "formula": "Hf6Ta24N6O63", "method": "Quenched from the melt with the learned potential PET-MAD, which also gave the vibrations, and relaxed with its cell in r²SCAN (our DFT code). The gap with vibrations is from one snapshot, so its difference from the gap at rest is noisy. A gap is at Γ. It passes over one filled level for every 20 anions, and up to as many empty ones that are spread over fewer than ten atoms. The optical permittivity is from r²SCAN in VASP.", "check_against_measurements": {"summary": "Barriers for holes were compared with 18 photoemission values from three groups, mostly of simple oxides on GaN. A change of insulator within one group's values was 0.63 eV off, against 1.03 eV for predicting no change, but among the metal oxides alone it was hardly better than predicting no change. Barriers for electrons failed the same check (1.6 eV off, no better than no change), and oxynitrides, the interface's own dipole and the other properties are unchecked.", "properties": {"barrier for holes": {"bar": "missed, with an error in a change of 0.63 eV, where 0.5 was allowed and predicting no change gives 1.03", "least_change_taken_as_resolved": "0.65 eV"}}, "failed": {"barrier for electrons": "an error in a change of 1.63 eV, against a bar of 0.50 and 1.60 for predicting no change"}}, "known_limit": "Against 12 measured cases on GaN and SiC, ten of this method's conduction edges were within about 0.8 eV, as often high as low. MgO's was about 3 eV too low, and that of an oxide of Al and Ti 1.5 eV too high. So a change in the barrier for electrons between insulators was no better than predicting none.", "caveats": ["By our own rule, a cell is partly crystallised if its cations' strongest Bragg peak is over half a perfect crystal's. Glassy ones have 0.15 to 0.4 of it, and some lie between.", "The hybrid's gaps of these glasses can miss those of real films by about 2 eV either way. Silica's is 9.9 eV against a measured 8.9 (Afanas'ev and Stesmans, 2000), and MgO's barriers on GaN are 2.3 eV for holes and 0.1 for electrons, against a measured 1.2 and 2.8 (Supardan and colleagues, 2019)."], "quench_ps": 13.8, "partly_crystallised": false, "density_g_cm3": 7.108, "optical_permittivity_zz": 4.027, "gap_ev": {"r2scan": 3.554, "hse06": 4.494, "dielectric_dependent_pbe0": 5.239, "dielectric_dependent_pbe0_with_vibrations": 5.096}, "cations": {"Hf": {"anions_around": 5.833, "median_bond_angstrom": 2.095}, "Ta": {"anions_around": 5.625, "median_bond_angstrom": 1.956}}, "largest_force_left_ev_angstrom": 0.057, "structure_from_learned_potential": {"lattice_angstrom": [[11.523, 0.0, 0.0], [0.0, 11.523, 0.0], [0.0, 0.0, 11.523]], "sites_fractional": [["Hf", 0.8603, 0.0401, 0.433], ["Ta", 0.9183, 0.8545, 0.6215], ["Hf", 0.0186, 0.3089, 0.8895], ["Ta", 0.2772, 0.4482, 0.7233], ["Ta", 0.8956, 0.3467, 0.5758], ["O", 0.5994, 0.9747, 0.1335], ["O", 0.2314, 0.4519, 0.0951], ["Ta", 0.3293, 0.8543, 0.4258], ["O", 0.9205, 0.4981, 0.6657], ["O", 0.1191, 0.5623, 0.3715], ["O", 0.9048, 0.8684, 0.457], ["O", 0.4885, 0.388, 0.903], ["O", 0.2013, 0.1281, 0.2037], ["Ta", 0.6205, 0.5031, 0.6395], ["O", 0.0362, 0.7448, 0.6653], ["O", 0.3329, 0.2809, 0.6804], ["O", 0.7293, 0.7559, 0.1443], ["O", 0.077, 0.2633, 0.0471], ["O", 0.6997, 0.4469, 0.0371], ["O", 0.6471, 0.3111, 0.2298], ["O", 0.5337, 0.0265, 0.7078], ["O", 0.0301, 0.4943, 0.9005], ["Hf", 0.9187, 0.105, 0.7283], ["O", 0.0785, 0.3553, 0.2735], ["Ta", 0.4388, 0.9249, 0.7967], ["N", 0.1509, 0.5446, 0.6783], ["Ta", 0.708, 0.7286, 0.8181], ["Ta", 0.2273, 0.6991, 0.7122], ["O", 0.8629, 0.4261, 0.1953], ["O", 0.578, 0.8024, 0.7336], ["O", 0.7186, 0.8549, 0.9255], ["O", 0.4193, 0.3165, 0.1567], ["O", 0.0184, 0.1126, 0.3601], ["O", 0.3668, 0.5243, 0.2967], ["N", 0.4705, 0.5254, 0.0886], ["Ta", 0.5865, 0.5113, 0.9514], ["Ta", 0.7245, 0.6774, 0.283], ["O", 0.9248, 0.4253, 0.433], ["O", 0.8751, 0.6308, 0.3191], ["O", 0.6211, 0.5518, 0.2756], ["Ta", 0.5215, 0.4135, 0.2482], ["O", 0.1425, 0.6823, 0.8609], ["O", 0.4793, 0.4254, 0.6444], ["O", 0.4806, 0.8759, 0.9443], ["Ta", 0.1509, 0.5675, 0.0124], ["Ta", 0.7867, 0.3033, 0.0966], ["Ta", 0.9734, 0.4946, 0.2863], ["O", 0.8692, 0.6754, 0.8362], ["Ta", 0.3572, 0.3719, 0.0111], ["O", 0.2132, 0.0886, 0.6403], ["O", 0.2987, 0.2421, 0.9455], ["Ta", 0.0584, 0.215, 0.2021], ["O", 0.387, 0.9303, 0.2981], ["O", 0.0459, 0.5735, 0.1341], ["O", 0.4593, 0.8612, 0.5181], ["O", 0.6852, 0.1798, 0.0658], ["O", 0.3157, 0.8415, 0.7273], ["Ta", 0.4137, 0.2976, 0.5306], ["Ta", 0.1128, 0.114, 0.5147], ["O", 0.2982, 0.2079, 0.4469], ["N", 0.7225, 0.9739, 0.5565], ["N", 0.6563, 0.5559, 0.7921], ["O", 0.6699, 0.7833, 0.3868], ["O", 0.8222, 0.1874, 0.5507], ["O", 0.3004, 0.4518, 0.5249], ["Hf", 0.2349, 0.1687, 0.7901], ["O", 0.2259, 0.9845, 0.4359], ["Ta", 0.6076, 0.8381, 0.0505], ["O", 0.3113, 0.7207, 0.3226], ["O", 0.8595, 0.3073, 0.9557], ["O", 0.3565, 0.6081, 0.7333], ["O", 0.2617, 0.684, 0.0668], ["O", 0.6039, 0.633, 0.549], ["N", 0.993, 0.0234, 0.5834], ["O", 0.6042, 0.6806, 0.9571], ["O", 0.8972, 0.2014, 0.1712], ["O", 0.4897, 0.3742, 0.4023], ["O", 0.2556, 0.7145, 0.5291], ["Ta", 0.658, 0.1038, 0.6316], ["Hf", 0.325, 0.0943, 0.3124], ["Hf", 0.6277, 0.8152, 0.5558], ["O", 0.4856, 0.1414, 0.2938], ["O", 0.747, 0.1291, 0.762], ["O", 0.7318, 0.3981, 0.583], ["O", 0.1595, 0.337, 0.7816], ["O", 0.9213, 0.289, 0.7354], ["N", 0.7408, 0.076, 0.3138], ["O", 0.4949, 0.7571, 0.1566], ["Ta", 0.3832, 0.6447, 0.1675], ["Ta", 0.6275, 0.1192, 0.2142], ["O", 0.2774, 0.4829, 0.8934], ["Ta", 0.2638, 0.5767, 0.4241], ["O", 0.5423, 0.2025, 0.5531], ["Ta", 0.996, 0.5953, 0.7658], ["O", 0.7793, 0.7594, 0.65], ["O", 0.0599, 0.1382, 0.8335], ["O", 0.8962, 0.935, 0.7628], ["O", 0.3429, 0.0422, 0.8441], ["O", 0.048, 0.2599, 0.5483]]}, "structure_after_r2scan": {"lattice_angstrom": [[11.5, 0.133, 0.183], [0.133, 11.782, 0.327], [0.183, 0.327, 11.23]], "sites_fractional": [["Hf", 0.8618, 0.0474, 0.4238], ["Ta", 0.9238, 0.8562, 0.624], ["Hf", 0.0078, 0.3158, 0.8778], ["Ta", 0.2807, 0.4497, 0.716], ["Ta", 0.8869, 0.3338, 0.579], ["O", 0.6009, 0.9717, 0.1164], ["O", 0.2301, 0.4433, 0.1005], ["Ta", 0.323, 0.8586, 0.4174], ["O", 0.9338, 0.4703, 0.6839], ["O", 0.1052, 0.5679, 0.3784], ["O", 0.9213, 0.8849, 0.456], ["O", 0.491, 0.3936, 0.9038], ["O", 0.219, 0.1567, 0.2022], ["Ta", 0.6145, 0.5078, 0.6388], ["O", 0.0376, 0.7412, 0.6582], ["O", 0.3391, 0.2818, 0.688], ["O", 0.7311, 0.7538, 0.1375], ["O", 0.0733, 0.2776, 0.0408], ["O", 0.67, 0.4357, 0.0716], ["O", 0.6605, 0.2929, 0.2445], ["O", 0.5349, 0.0219, 0.7033], ["O", 0.0339, 0.493, 0.9034], ["Hf", 0.9288, 0.0789, 0.7657], ["O", 0.0761, 0.3622, 0.2762], ["Ta", 0.4336, 0.9228, 0.7918], ["N", 0.156, 0.552, 0.6654], ["Ta", 0.7039, 0.723, 0.8106], ["Ta", 0.2302, 0.7022, 0.7102], ["O", 0.8592, 0.4314, 0.1994], ["O", 0.5717, 0.7968, 0.7258], ["O", 0.7111, 0.8495, 0.9101], ["O", 0.437, 0.3136, 0.1584], ["O", 0.0287, 0.1184, 0.3599], ["O", 0.3481, 0.5326, 0.3033], ["N", 0.4597, 0.5274, 0.0893], ["Ta", 0.58, 0.5127, 0.9598], ["Ta", 0.717, 0.6773, 0.2835], ["O", 0.9168, 0.4274, 0.4398], ["O", 0.8674, 0.6311, 0.3202], ["O", 0.6176, 0.5523, 0.278], ["Ta", 0.5447, 0.4093, 0.2349], ["O", 0.1386, 0.6755, 0.8584], ["O", 0.4714, 0.4349, 0.6404], ["O", 0.4736, 0.8641, 0.9416], ["Ta", 0.1527, 0.5605, 0.0113], ["Ta", 0.7926, 0.3058, 0.1074], ["Ta", 0.9681, 0.4981, 0.2874], ["O", 0.8641, 0.6633, 0.8221], ["Ta", 0.3588, 0.368, 0.0146], ["O", 0.2075, 0.101, 0.6512], ["O", 0.3083, 0.2402, 0.9525], ["Ta", 0.0683, 0.2287, 0.2028], ["O", 0.3696, 0.9368, 0.2783], ["O", 0.0431, 0.5724, 0.135], ["O", 0.4579, 0.8615, 0.5006], ["O", 0.7026, 0.1831, 0.0611], ["O", 0.3116, 0.8422, 0.7248], ["Ta", 0.4165, 0.302, 0.5284], ["Ta", 0.1092, 0.1167, 0.5225], ["O", 0.312, 0.2108, 0.4495], ["N", 0.719, 0.9801, 0.5443], ["N", 0.6473, 0.5585, 0.7917], ["O", 0.6703, 0.7937, 0.3759], ["O", 0.8061, 0.1959, 0.5309], ["O", 0.2968, 0.4465, 0.5226], ["Hf", 0.2371, 0.1731, 0.8024], ["O", 0.2315, 0.9949, 0.4453], ["Ta", 0.6047, 0.8332, 0.0463], ["O", 0.2977, 0.7276, 0.3195], ["O", 0.8521, 0.3433, 0.9568], ["O", 0.3575, 0.6076, 0.729], ["O", 0.2574, 0.6768, 0.0623], ["O", 0.6169, 0.6393, 0.5434], ["N", 0.985, 0.0313, 0.5974], ["O", 0.6113, 0.6748, 0.9637], ["O", 0.9047, 0.2081, 0.1822], ["O", 0.494, 0.3777, 0.3926], ["O", 0.2504, 0.725, 0.5278], ["Ta", 0.6657, 0.1041, 0.6294], ["Hf", 0.3352, 0.1017, 0.3142], ["Hf", 0.6277, 0.8248, 0.5451], ["O", 0.5016, 0.1227, 0.3015], ["O", 0.7542, 0.1038, 0.7643], ["O", 0.7295, 0.401, 0.5995], ["O", 0.1576, 0.3406, 0.7775], ["O", 0.9122, 0.2587, 0.7382], ["N", 0.7575, 0.0485, 0.2884], ["O", 0.4943, 0.7507, 0.1605], ["Ta", 0.374, 0.6476, 0.1722], ["Ta", 0.6375, 0.1037, 0.2025], ["O", 0.2765, 0.4772, 0.8907], ["Ta", 0.2477, 0.5833, 0.4325], ["O", 0.5478, 0.2122, 0.5621], ["Ta", 0.9993, 0.5855, 0.7599], ["O", 0.7805, 0.7717, 0.6423], ["O", 0.0635, 0.1405, 0.8574], ["O", 0.9107, 0.9123, 0.7805], ["O", 0.3382, 0.0361, 0.8466], ["O", 0.0446, 0.2609, 0.5435]]}, "run_times": ["r²SCAN and HSE06 on the channel's crystal in our DFT code (4 atoms): 11 s on 16 vCPUs (Intel Xeon).", "melt, quench and vibrations of the glass with PET-MAD, 6 runs (99 atoms): 874 to 940 s each on 4 vCPUs (Intel Xeon).", "r²SCAN relaxation of the glass in our DFT code, 6 runs (99 atoms): 133 to 1,050 s each on 16 vCPUs (AMD EPYC, Intel Xeon).", "levels of the glass in our DFT code, once with HSE06 and twice with dielectric-dependent PBE0, 6 runs (99 atoms): 275 to 479 s each on 16 vCPUs (AMD EPYC, Intel Xeon).", "melt and quench of the insulator on the channel with PET-MAD, 10 runs (275 atoms): 544 to 1,701 s each on 16 vCPUs (AMD EPYC, Intel Xeon).", "r²SCAN relaxation of the stack in our DFT code, 10 runs (365 atoms): 399 to 1,304 s each on 16 vCPUs (Intel Xeon)."]}